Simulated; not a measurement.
{"formula": "BaNpSe3", "space_group": "Pnma", "property": "orbital make-up of the electronic states", "method": {"name": "r²SCAN+rVV10, with Löwdin's projections of the states", "program": "our DFT code", "known_error": "In our tests on 61 crystals, our DFT code and VASP agreed within 0.05 eV on a centre and 1 point on a share nine times in ten, but another choice of orbitals often changes a share by 10 to 60% of itself, and typically moves a centre by 0.1 eV, or by 0.3 for an early metal's d and 0.7 for a metal's p."}, "notes": ["Our DFT code projects the states on free atoms' orbitals, made orthogonal by Löwdin's method, and our own script averages over energy, so counts and shares are approximate.", "The remaining notes are on the crystal's structure and ground state.", "A partly filled 5f shell has several states in r²SCAN, and a calculation can end in one that is up to 0.1 eV per atom above the lowest, with another gap and another ranking of the magnetic orders.", "The ground state's moments on neptunium are the spins alone, without the orbital moments that spin–orbit coupling brings. The real moments on neptunium, and their order, may be quite different, or they may vanish.", "r²SCAN puts the filled 5f levels of neptunium too high and the empty ones too low, so the real gap may be much wider than r²SCAN's.", "r²SCAN+rVV10 can choose the wrong magnetic order, or give one to a crystal that really has none."], "structure": {"cell": {"a": 8.99, "b": 4.321, "c": 15.275}, "sites": [["Ba", "4c", 0.0762, 0.25, 0.1777], ["Np", "4c", 0.3299, 0.25, 0.9427], ["Se", "4c", 0.1993, 0.25, 0.782], ["Se", "4c", 0.3377, 0.25, 0.5098], ["Se", "4c", 0.477, 0.25, 0.1079]], "relaxed_in": "r²SCAN+rVV10", "starting_structure": "a calculated one from the Alexandria database"}, "values": {"filled_shells": null, "shares_of_the_band_edges_percent": null}, "ground_state": {"method": "r²SCAN+rVV10", "program": "our DFT code", "energy_above_hull_meV_per_atom": 0, "magnetic_order": "antiferromagnetic"}, "notes_on_the_results": {"notes": ["A run for this analysis departs from the ground state's: the gap between the same k-points is 0.63 eV in place of 1.02. So one of the two isn't converged, or they are in different states. For that reason its figures, which follow, don't count as the crystal's values. Filled states per atom, of the shells that this analysis covers, with their centre, and in brackets their mean energies around the 10% and the 90% mark: Ba 5p, 6.0 electrons at −12.45 eV (−12.94 to −11.42); Np 6d, 2.3 electrons at −3.58 eV (−11.97 to −1.10); Np 5f, 3.7 electrons at −0.59 eV (−1.71 to −0.05); Se 4p, 4.7 electrons at −1.76 eV (−3.07 to −0.66). Energies are from the valence-band top, and states are counted down to −12 eV, or −17 for Ba 5p, Np 6d and Se 4p. A shell may have gaps between its marks, and a little weight in a distant band can pull either one far out. The d shell of Np is wide enough to take in part of its neighbours' states, so its count can be too high. The highest energy at which Ba 5p holds most of the states is −12.26 eV, with no empty range between that and the next filled states. In reality the 5f states of Np are much changed by spin–orbit coupling and by correlation, which are left out, so their figures are only a rough guide.", "A run for this analysis departs from the ground state's: the gap between the same k-points is 0.63 eV in place of 1.02. So one of the two isn't converged, or they are in different states. For that reason its figures, which follow, don't count as the crystal's values. States within 0.3 eV of the valence-band top: 73% Np 5f, 21% Se 4p, 3% Np 6d and 1% Ba 5d. The highest filled state itself is 79% Np 5f, 14% Se 4p, 4% Np 6d and 3% in other orbitals. The d shell of Np is wide enough to take in part of its neighbours' states, so its share can be too high. States within 0.3 eV of the conduction-band bottom: 54% Np 5f, 37% Se 4p, 4% Np 6d and 2% Ba 5d. The lowest empty state itself is 59% Np 5f, 35% Se 4p, 3% Np 6d and 2% Ba 5d. The analysis covers only Ba 5d, Np 6d, Np 5f and Se 4p, so any other shell, such as the s of Ba and Np, counts among the other orbitals, however large its part. In reality the 5f states of Np are much changed by spin–orbit coupling and by correlation, which are left out, so their figures are only a rough guide."]}, "run_times": {"this_property": ["Our DFT code, r²SCAN+rVV10 single point with density of states, 4 runs (40 atoms, 208-point k-mesh for the density of states, spin-polarised): from 17 min (72 k-points) to 98 min (54 k-points) on 16 vCPUs, summing to 3.3 h.", "Of these, the runs added for the analysis of the shells (methods run: r²SCAN+rVV10) used 36 vCPU-hours.", "Of these, the runs added for the analysis of the band edges (methods run: r²SCAN+rVV10) used 16 vCPU-hours.", "A calculation may also rest on runs that weren't added for it."]}}